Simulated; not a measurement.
{"series": "Ions by the loss of X from Hf(OH)X3, in the gas", "what_changes": "the ligand X", "about": "These values are gathered from the members' own records, and the series may have further members that aren't given here. A pair of members is compared in the methods that have both. The methods disagree on it if two put it in opposite orders, each by more than any stated margin, and it's otherwise too close to tell if one is within that margin. Signs are counted likewise. A percentage is null where the mean size is within the margin. Agreement between methods doesn't show that they're right.", "quantities": [{"quantity": "the threshold at 0 K of dissociative attachment, with the electron on what is lost, in eV", "methods_and_checks": ["A threshold is the least energy that an electron has to bring for the parts at rest, with no barrier or resonance calculated, and a negative one means that the step gives out energy. Single points in PySCF, in a triple-zeta basis with diffuse functions (quadruple zeta for CCSD(T)), on ωB97X-D3(BJ) structures, with a shared spin–orbit shift and, unless the value is vertical, zero-point energy. A member may never have been made. Each ion has the lowest form that any start reached. Other isomers weren't searched for, and may lie lower. Thresholds of attachment aren't checked against measurements."], "members": [{"member": "e⁻ + HfF3(OH) → HfF2(OH) + F⁻ (X = F)", "ωB97M-V": 3.61, "PBE0-D3(BJ)": 3.55, "r²SCAN-D4": 3.62, "B2GP-PLYP-D3(BJ)": 3.57, "CCSD(T)": 3.61}, {"member": "e⁻ + HfCl3(OH) → HfCl2(OH) + Cl⁻ (X = Cl)", "ωB97M-V": 1.7, "PBE0-D3(BJ)": 1.7, "r²SCAN-D4": 1.7, "B2GP-PLYP-D3(BJ)": 1.78, "CCSD(T)": 1.72}, {"member": "e⁻ + Hf(NMe2)3(OH) → Hf(NMe2)2(OH) + NMe2⁻ (X = NMe2, dimethylamido)", "ωB97M-V": 3.65, "PBE0-D3(BJ)": 3.51, "r²SCAN-D4": 3.42, "B2GP-PLYP-D3(BJ)": 3.71}], "agreement": {"margin": 0.05, "all methods": {"on_each_member's_sign": {"agree": 3, "disagree": 0}, "on_each_pair's_order": {"agree": 2, "disagree": 1}}, "PBE0-D3(BJ) against ωB97M-V": {"on_each_member's_sign": {"agree": 3, "disagree": 0}, "on_each_pair's_order": {"agree": 2, "disagree": 0, "too_close_to_tell": 1}, "mean_difference": -0.0667, "mean_absolute_difference_as_percent_of_the_mean_size": 2.2, "mean_absolute_difference_in_changes_between_members_as_percent_of_their_mean_size": 7.2}, "r²SCAN-D4 against ωB97M-V": {"on_each_member's_sign": {"agree": 3, "disagree": 0}, "on_each_pair's_order": {"agree": 2, "disagree": 0, "too_close_to_tell": 1}, "mean_difference": -0.0733, "mean_absolute_difference_as_percent_of_the_mean_size": 2.7, "mean_absolute_difference_in_changes_between_members_as_percent_of_their_mean_size": 12.3}, "B2GP-PLYP-D3(BJ) against ωB97M-V": {"on_each_member's_sign": {"agree": 3, "disagree": 0}, "on_each_pair's_order": {"agree": 2, "disagree": 0, "too_close_to_tell": 1}, "mean_difference": 0.0333, "mean_absolute_difference_as_percent_of_the_mean_size": 2.0, "mean_absolute_difference_in_changes_between_members_as_percent_of_their_mean_size": 6.2}, "CCSD(T) against ωB97M-V": {"on_each_member's_sign": {"agree": 2, "disagree": 0}, "on_each_pair's_order": {"agree": 1, "disagree": 0}, "mean_difference": 0.01, "mean_absolute_difference_as_percent_of_the_mean_size": 0.4, "mean_absolute_difference_in_changes_between_members_as_percent_of_their_mean_size": 1.0}}}, {"quantity": "the threshold at 0 K of dissociative ionisation, in eV", "methods_and_checks": ["A threshold is the least energy that an electron has to bring for the parts at rest, with no barrier or resonance calculated, and a negative one means that the step gives out energy. Single points in PySCF, in a triple-zeta basis with diffuse functions (quadruple zeta for CCSD(T)), on ωB97X-D3(BJ) structures, with a shared spin–orbit shift and, unless the value is vertical, zero-point energy. A member may never have been made. Each ion has the lowest form that any start reached. Other isomers weren't searched for, and may lie lower. The check that follows covers only the members that are marked as within it. On 16 measured thresholds of dissociative ionisation (of halomethanes, three hydrides and three carbonyls), ωB97M-V is off by a mean of 0.25 eV (2.1%), which passes the limit of 3% that was set beforehand, as do its trends."], "members": [{"member": "e⁻ + HfF3(OH) → HfF2(OH)⁺ + F + 2 e⁻ (X = F)", "ωB97M-V": 14.35, "PBE0-D3(BJ)": 14.22, "r²SCAN-D4": 14.37, "B2GP-PLYP-D3(BJ)": 14.38, "CCSD(T)": 14.41}, {"member": "e⁻ + HfCl3(OH) → HfCl2(OH)⁺ + Cl + 2 e⁻ (X = Cl)", "ωB97M-V": 12.62, "PBE0-D3(BJ)": 12.55, "r²SCAN-D4": 12.64, "B2GP-PLYP-D3(BJ)": 12.63, "CCSD(T)": 12.62}, {"member": "e⁻ + Hf(NMe2)3(OH) → Hf(NMe2)2(OH)⁺ + NMe2 + 2 e⁻ (X = NMe2, dimethylamido)", "ωB97M-V": 9.67, "PBE0-D3(BJ)": 9.48, "r²SCAN-D4": 9.42, "B2GP-PLYP-D3(BJ)": 9.68}], "agreement": {"margin": 0.05, "all methods": {"on_each_member's_sign": {"agree": 3, "disagree": 0}, "on_each_pair's_order": {"agree": 3, "disagree": 0}}, "PBE0-D3(BJ) against ωB97M-V": {"on_each_member's_sign": {"agree": 3, "disagree": 0}, "on_each_pair's_order": {"agree": 3, "disagree": 0}, "mean_difference": -0.13, "mean_absolute_difference_as_percent_of_the_mean_size": 1.1, "mean_absolute_difference_in_changes_between_members_as_percent_of_their_mean_size": 2.6}, "r²SCAN-D4 against ωB97M-V": {"on_each_member's_sign": {"agree": 3, "disagree": 0}, "on_each_pair's_order": {"agree": 3, "disagree": 0}, "mean_difference": -0.07, "mean_absolute_difference_as_percent_of_the_mean_size": 0.8, "mean_absolute_difference_in_changes_between_members_as_percent_of_their_mean_size": 5.8}, "B2GP-PLYP-D3(BJ) against ωB97M-V": {"on_each_member's_sign": {"agree": 3, "disagree": 0}, "on_each_pair's_order": {"agree": 3, "disagree": 0}, "mean_difference": 0.0167, "mean_absolute_difference_as_percent_of_the_mean_size": 0.1, "mean_absolute_difference_in_changes_between_members_as_percent_of_their_mean_size": 0.4}, "CCSD(T) against ωB97M-V": {"on_each_member's_sign": {"agree": 2, "disagree": 0}, "on_each_pair's_order": {"agree": 1, "disagree": 0}, "mean_difference": 0.03, "mean_absolute_difference_as_percent_of_the_mean_size": 0.2, "mean_absolute_difference_in_changes_between_members_as_percent_of_their_mean_size": 3.5}}}, {"quantity": "the threshold at 0 K of dissociative attachment, with the electron on what remains, in eV", "methods_and_checks": ["A threshold is the least energy that an electron has to bring for the parts at rest, with no barrier or resonance calculated, and a negative one means that the step gives out energy. Single points in PySCF, in a triple-zeta basis with diffuse functions (quadruple zeta for CCSD(T)), on ωB97X-D3(BJ) structures, with a shared spin–orbit shift and, unless the value is vertical, zero-point energy. A member may never have been made. Each ion has the lowest form that any start reached. Other isomers weren't searched for, and may lie lower. Thresholds of attachment aren't checked against measurements."], "members": [{"member": "e⁻ + HfF3(OH) → HfF2(OH)⁻ + F (X = F)", "ωB97M-V": 6.01, "PBE0-D3(BJ)": 5.9, "r²SCAN-D4": 6.13, "B2GP-PLYP-D3(BJ)": 5.98, "CCSD(T)": 5.91}, {"member": "e⁻ + HfCl3(OH) → HfCl2(OH)⁻ + Cl (X = Cl)", "ωB97M-V": 4.23, "PBE0-D3(BJ)": 4.26, "r²SCAN-D4": 4.4, "B2GP-PLYP-D3(BJ)": 4.23, "CCSD(T)": 4.08}, {"member": "e⁻ + Hf(NMe2)3(OH) → Hf(NMe2)2(OH)⁻ + NMe2 (X = NMe2, dimethylamido)", "ωB97M-V": 3.86, "PBE0-D3(BJ)": 3.69, "r²SCAN-D4": 3.64, "B2GP-PLYP-D3(BJ)": 3.87}], "agreement": {"margin": 0.05, "all methods": {"on_each_member's_sign": {"agree": 3, "disagree": 0}, "on_each_pair's_order": {"agree": 3, "disagree": 0}}, "PBE0-D3(BJ) against ωB97M-V": {"on_each_member's_sign": {"agree": 3, "disagree": 0}, "on_each_pair's_order": {"agree": 3, "disagree": 0}, "mean_difference": -0.0833, "mean_absolute_difference_as_percent_of_the_mean_size": 2.2, "mean_absolute_difference_in_changes_between_members_as_percent_of_their_mean_size": 9.3}, "r²SCAN-D4 against ωB97M-V": {"on_each_member's_sign": {"agree": 3, "disagree": 0}, "on_each_pair's_order": {"agree": 3, "disagree": 0}, "mean_difference": 0.0233, "mean_absolute_difference_as_percent_of_the_mean_size": 3.6, "mean_absolute_difference_in_changes_between_members_as_percent_of_their_mean_size": 18.1}, "B2GP-PLYP-D3(BJ) against ωB97M-V": {"on_each_member's_sign": {"agree": 3, "disagree": 0}, "on_each_pair's_order": {"agree": 3, "disagree": 0}, "mean_difference": -0.00667, "mean_absolute_difference_as_percent_of_the_mean_size": 0.3, "mean_absolute_difference_in_changes_between_members_as_percent_of_their_mean_size": 1.9}, "CCSD(T) against ωB97M-V": {"on_each_member's_sign": {"agree": 2, "disagree": 0}, "on_each_pair's_order": {"agree": 1, "disagree": 0}, "mean_difference": -0.125, "mean_absolute_difference_as_percent_of_the_mean_size": 2.4, "mean_absolute_difference_in_changes_between_members_as_percent_of_their_mean_size": 2.8}}}]}